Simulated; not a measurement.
{"formula": "HgZnSe2", "space_group": "Pna2_1", "property": "lattice thermal conductivity", "of": {"temperature_K": 600}, "method": {"name": "the phonons' Boltzmann equation with three-phonon, four-phonon and isotope scattering, and wave-like tunnelling between branches, on forces from r²SCAN+rVV10", "program": "The DFT code, phono3py 4.13 and FourPhonon 1.3, with our own scripts for the force constants", "known_error": "In our tests near 300 K, some in PBEsol, crystals that were too anharmonic for this method or had imaginary modes came out at 0.3 to 4 times the measured value."}, "notes": ["Hg and Zn are ordered here on sites with like surroundings, over which a real sample may mix them at random. The conductivity is the ordered model's. Scattering by disorder is left out, so the disordered alloy's may be several times lower, above all where it mixes unlike masses.", "An element's sites are numbered in the order in which the structure lists them.", "Wavevectors q are in the reciprocal axes of the conventional cell.", "The values leave out spin–orbit coupling.", "The remaining notes are on the crystal's structure and ground state.", "Without spin–orbit coupling, a narrow gap in r²SCAN+rVV10 of a compound of Sb, Te, Hg or Tl can be too wide as well as too narrow."], "caution": "Some of these results are doubtful; see the notes after them.", "values": {"conductivity_W_per_m_K": null}, "structure": {"cell": {"a": 7.162, "b": 8.323, "c": 6.83}, "sites": [["Hg", "4a", 0.0875, 0.1241, 0], ["Zn", "4a", 0.0788, 0.6255, 0.0027], ["Se", "4a", 0.0678, 0.6113, 0.6452], ["Se", "4a", 0.0963, 0.1387, 0.6113]], "relaxed_in": "r²SCAN+rVV10", "starting_structure": "a calculated one from the Alexandria database"}, "ground_state": {"method": "r²SCAN+rVV10", "program": "dft", "energy_above_hull_meV_per_atom": 20, "magnetic_order": "none"}, "notes_on_the_results": {"notes": ["The conductivity isn't settled, since in displacements as large as thermal motion's at 600 K the cubic forces are 35.0% of the harmonic ones, and we trust force constants of the lattice at rest only up to 30%. The fitted force constants give no imaginary phonon.", "Its phonons' widths are on average 13.2% of their frequencies, where we trust this perturbation theory only up to 8%. Without four-phonon scattering, whose calculated rates are unsure once they are so high, the mean width would be 8.0%. The solution itself came to 0.42 W/(m K), as a mean over directions. That and the figures below may be far off, and count as no values. In our tests, crystals that were too anharmonic mostly came out at 0.4 to 0.9 times their measured conductivities, but CuI at 4 times. The force constants were fitted to the forces in 86 randomly displaced supercells, with Born charges found by perturbation theory with r²SCAN.", "By direction, the solution came to 0.40 W/(m K) along a, 0.42 along b and 0.42 along c.", "The heat capacity is 1.61 MJ/(m³ K). In displacements as large as classical thermal motion's, the cubic forces are 35% of the harmonic ones. The strongest bonds set that figure, which says little of a loosely held atom. Over all the modes, most of which carry little heat, the phonons' widths are on average 13.2% of their frequencies, and would be 8.0% without four-phonon scattering. Four-phonon collisions make 40% of the scattering of those that carry the heat.", "Half of the heat is carried by phonons below 27 cm⁻¹, and nine tenths below 99, in a spectrum that reaches 233 and whose widest gap runs from 139 to 153. Half is carried by free paths of over 4.9 nm, in modes that hold 0.60% of the heat capacity. Half is carried by phonons that are faster than 1.4 km/s, and half by those that live longer than 2.2 ps. These medians follow whichever modes still carry the heat, so more scattering can raise them.", "By frequency, in steps of 20 cm⁻¹ from zero, the shares of the heat are 45, 11, 6, 12, 17 and 6%, with 3% above 120. By branch, counted from the lowest at each wavevector, the first 6 carry 23, 22, 4, 0, 1 and 1%, and the other 42 together 49%.", "These are the 8 modes with the largest shares of the heat on this mesh of 441 wavevectors, each with its number of equivalent wavevectors, its frequency, speed and lifetime, and their joint share: branch 2 at q = (0, 1/7, 0), ×2, 9 cm⁻¹, 1.5 km/s, 53 ps, 4.0%; branch 1 at q = (0, 1/7, 0), ×2, 9 cm⁻¹, 1.5 km/s, 54 ps, 3.8%; branch 2 at q = (0, 0, 1/9), ×2, 8 cm⁻¹, 1.4 km/s, 60 ps, 3.6%; branch 1 at q = (0, 1/7, 1/9), ×4, 11 cm⁻¹, 1.4 km/s, 31 ps, 3.5%; branch 1 at q = (1/7, 0, 0), ×2, 10 cm⁻¹, 1.4 km/s, 35 ps, 2.9%; branch 2 at q = (1/7, 0, 0), ×2, 11 cm⁻¹, 1.4 km/s, 36 ps, 2.8%; branch 1 at q = (0, 0, 1/9), ×2, 7 cm⁻¹, 1.2 km/s, 58 ps, 2.5%; branch 2 at q = (1/7, 1/7, 0), ×4, 14 cm⁻¹, 1.3 km/s, 23 ps, 2.4%. The modes nearest Γ also stand for the longer waves that the mesh misses, so their shares, and those of the lowest frequencies, depend on the mesh. The four-phonon rates are sampled at random, so the lifetime and share of a mode that is scattered mostly that way can be far off.", "It would be 62% higher without four-phonon scattering, the same with one isotope of each element, and the same by relaxation times, which treat every collision as resisting the flow. Tunnelling between modes gives 40% of it, or 0.17 W/(m K), which is left out of the shares of the heat above. Our own correction for the longest sound waves, which phono3py's mesh samples poorly, gives 9% of the conductivity. In grains of 100 nm, whose walls scatter every phonon, it is 0.37 W/(m K), or 88% as much. That includes 0.17 W/(m K) of tunnelling, which was calculated again with the walls' scattering added to the modes' widths. Of the heat in those grains, tunnelling aside, half is carried below 42 cm⁻¹ and nine tenths below 100, and the lowest three branches carry 40%. With tunnelling, the conductivity within such a grain is 0.37 W/(m K) along a, 0.37 along b and 0.38 along c. Tunnelling isn't calculated again for the mean values without four-phonon scattering and with one isotope of each element, but is held at 0.17 W/(m K).", "By the fitted force constants, the lowest optical mode at Γ is 24 cm⁻¹, moving the atoms mostly along a, with 80% of its kinetic energy on Hg and 18% on Se (15% on Se1); and the lowest mode of the waves that double the cell, at q = (1/2, 0, 0), is 19 cm⁻¹, with 77% of its kinetic energy on Hg and 19% on Se (11% on Se2). Under 40 cm⁻¹ the fit can be off by tens of cm⁻¹, and can hide a weak instability. A mode can be low because its atoms are heavy, so these shares needn't show which atom is held most loosely.", "At 600 K its phonons are strongly damped. Heat then also shifts their frequencies, which is left out, and can change the value by a third or more.", "A separate calculation of its harmonic spectrum, by frozen waves, found no imaginary mode at its own wavevectors."]}, "run_times": {"this_property": ["Drawing of randomly displaced supercells: 2 s on 4 vCPUs (AMD EPYC).", "r²SCAN+rVV10 single point, 90 runs: from 14 s (48 atoms, 6 k-points) to 83 s (80 atoms, 12 k-points) on 16 vCPUs, summing to 44 min.", "r²SCAN DFPT permittivity and Born charges with their ground state (16 atoms, 96 k-points, further k-points of its own for the field's response): 4.8 min on 16 vCPUs (Intel Xeon).", "phono3py and FourPhonon, phonon Boltzmann transport with three-phonon scattering and randomly sampled four-phonon processes, after a fit of force constants to given forces (16 atoms, 441 three-phonon q-points): 2.7 min on 16 vCPUs (Intel Xeon).", "Together these used 14 vCPU-hours."]}}